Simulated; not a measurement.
{"stack_from_the_bottom_up": "C54 TiSi2(001) | about 7.5 F atoms per nm² | Mo(110)", "subject": "The electrical resistance and the adhesion of a join that holds foreign atoms, such as an etch, a precursor or the air leaves, as at the floor of a via in a chip's wiring.", "series": ["C54 TiSi2(001) | about 7.5 F atoms per nm² | another conductor (what changes is that conductor, and with it the match of the lattices)", "Mo(110) | about 7.5 F atoms per nm² | another conductor (what changes is that conductor, and with it the match of the lattices)", "About 7.5 foreign atoms per nm² between C54 TiSi2(001) and Mo(110) (what changes is their element)"], "method": {"structure": "Plane-wave PAW r²SCAN in our DFT code, at 0 K, with a smooth cutoff centred on 570 eV and no spin–orbit coupling. The slab has 127 atoms and 78 Å², with vacuum beyond it and a dipole correction. Its crystals share one plane lattice, at which each bulk was relaxed along the normal. Each lead's outer planes keep that bulk's spacing, and the upper ones move as one block. The rest was relaxed with 12 k-points in the plane and 0.2 eV of Gaussian smearing, without spin.", "search": "The learned potentials PET-MAD-XS and PET-MAD proposed forms, in 4,275 relaxations and short anneals. Those varied each crystal's translation and twin, the foreign atoms' places, those of a compound's unlike atoms, and the number of each lead's atoms at its face (by whole formula units), which come from or go to its bulk. The first, independent searches ended 0.12, 0.24, 0.32 and 0.55 J/m² over PET-MAD's lowest, and others went on from their forms, so a lower one may well exist. r²SCAN relaxed 13 forms, and the lowest that kept both leads' crystals whole is given, whose start PET-MAD had put 0.01 J/m² over its own. The faces, their orientation and the repeat were chosen, and the foreign atoms were kept at the join and from forming a gas's molecules, so their loss wasn't tried.", "resistance": "Landauer transmission at zero bias between two semi-infinite perfect crystals, from plane-wave PAW DFT in our DFT code, in r²SCAN, PBEsol and LAK (the meta-GGA of Lebeda, Aschebrock and Kümmel), all on one structure. The junction's potential comes from a slab of 242 atoms, with about 15 Å or more of each crystal, k-points that span 38 Å or more, a Gaussian smearing of 0.1 eV and no search for lower electronic states. Each crystal's potential comes from a bulk run of its own. The plane waves fade out smoothly around 570 eV in r²SCAN, 510 eV in PBEsol and 570 eV in LAK. The conductance per area, G, is averaged over the electrons' energies at 300 K, with the atoms at rest, and is summed over 62 inequivalent k-points in r²SCAN, on a fixed mesh of 12×10. With G₁ and G₂ the perfect crystals' ballistic conductances, the specific resistance is 1/G − (1/G₁ + 1/G₂)/2, a formula that takes the arriving electrons' directions to be randomised. 1 fΩ m² is 10⁻¹⁵ Ω m².", "adhesion": "The work of separation is the least that was found for a cut at the join, with the foreign atoms free to take any place on either face, so a fast crack may need more. The leads' atoms only relax after each such move, though that can rebuild a face. None comes from or goes to the bulk on parting, so the faces keep any vacancies of the join. The potentials relaxed 810 partings, and r²SCAN their best 6. Those came from two independent searches, whose works agreed within 0.01 J/m². They tried other places for the foreign atoms only in cuts that ran among them or within about a plane of the nearest, though then from any depth, and only relaxed the other cuts. Since that had left out the cut between the two conductors, two more searches tried other places there too, in 1,710 partings. r²SCAN relaxed 6 of those, and none was over 0.01 J/m² lower. Each half keeps the stack's plane lattice, and was shaken and relaxed by r²SCAN, with no other search for reconstructions. The energies are single points with 24 k-points and 0.15 eV of smearing, extrapolated to none, each with a search for lower electronic states, which tries other magnetic orders in r²SCAN only. PBEsol and RPBE use r²SCAN's structures, scaled evenly to their own mean volume of the two leads."}, "checks_and_errors": {"resistance": "This method missed its lab check. On sharp joins of 27 pairs of elemental metals, the main method differed from the resistances measured in cold, mostly sputtered multilayers by a factor of 1.8 on average, with 16 too high, and several off by over threefold. A magnet counted by a quarter of the sum of its two spins' resistances. Without the 4 pairs that mix most in those samples the mean factor was 1.6. Where two pairs' measurements differ by over 75%, it ordered them rightly 83% of the time. Through a layer of h-BN it was many orders of magnitude under the one measurement, whose transferred sheet may not have been in clean contact. We found no usable measurement for a conducting liner, a residue or a compound's join. As a second code, SIESTA with TBtrans repeated 88 of our smaller junctions in PBEsol, on the same structures and by the same formula. Of those, 53 had a liner or residue, and 81 were drawn at random. It gave no result on 2 more. It hadn't finished 2 more. Our DFT code's whole resistance differed from SIESTA's by a median 1.9%, and by at most 17%.", "adhesion": "Works of adhesion missed our lab check, on 12 similar pairs, nearly all with Cu. Clean cells at 0 K differed from the measurements, most of which were made hot, by 99% of their size on average (10 too high).", "our_tests_of_these_stacks": "In 12 stacks, longer leads with refined k-points moved the resistance by under 4%, but by 9% through graphene. In eight, denser k-points moved the work by under 1%. The structure is far less sure. Nearly tied forms have differed twofold in resistance. In ten such joins a repeat of 1.6 to 2 times the area, with nearly the same amount, changed the resistance by a median 11% and by up to 33%. It changed the work by a median 11% and by up to 43%, except that the weakest join's doubled. Those changes include any misses of the searches. In 12 drawn at random, a search of twice the effort from another seed ended over 0.01 J/m² lower twice and higher twice, by up to 0.09 J/m² (about 4% of a typical work). ", "limits": "A join with foreign atoms is in the lowest form that was found with the conductors' faces free to rearrange, and not as a process would leave it. Leads of one conductor are aligned or twinned, so their clean join has no ordinary grain boundary and little or no resistance, whereas two conductors' has its own. The repeat is too small for wide islands. Semilocal functionals can make an oxide or a halide conduct too well."}, "layers_in_r²SCAN": {"lower TiSi2": {"crystal": "C54", "axes_of_its_indices_A": [4.8, 8.2, 8.5], "surface_cells": 4, "principal_strains_in_the_plane_percent": [1.0, -1.9], "strain_along_the_normal_percent": 0.0}, "F": {"atoms": {"F": 6}, "atoms_per_nm2": 7.7, "range_of_their_heights_A": 1.3}, "upper Mo": {"crystal": "bcc", "surface_cells": 11, "principal_strains_in_the_plane_percent": [2.0, -1.0], "strain_along_the_normal_percent": -0.5, "least_angle_between_its_closest_rows_and_those_of_the_crystal_below_deg": 13}, "atoms_added_to_the_lower_and_the_upper_lead's_perfect_face": [3, 3]}, "resistance": {"by_method": {"r²SCAN": {"specific_resistance_fOhm_m2": 3.97, "conductance_per_fOhm_m2": 0.1872, "perfect_crystal's_ballistic_conductance_per_fOhm_m2": {"lower TiSi2": 0.532, "upper Mo": 1.15}, "percent_of_channels_reflected": {"lower TiSi2": 64.8, "upper Mo": 83.8}, "percent_that_must_reflect_for_want_of_a_channel_at_the_same_wavevector_of_this_cell": {"lower TiSi2": 0.0, "upper Mo": 54.0}, "change_in_the_resistance_on_every_other_k_point_percent": -0.2}, "PBEsol": {"specific_resistance_fOhm_m2": 3.77, "conductance_per_fOhm_m2": 0.195, "perfect_crystal's_ballistic_conductance_per_fOhm_m2": {"lower TiSi2": 0.531, "upper Mo": 1.19}, "percent_of_channels_reflected": {"lower TiSi2": 63.3, "upper Mo": 83.6}, "percent_that_must_reflect_for_want_of_a_channel_at_the_same_wavevector_of_this_cell": {"lower TiSi2": 0.0, "upper Mo": 55.0}, "change_in_the_resistance_on_every_other_k_point_percent": 0.1}, "LAK": {"specific_resistance_fOhm_m2": 4.1, "conductance_per_fOhm_m2": 0.1822, "perfect_crystal's_ballistic_conductance_per_fOhm_m2": {"lower TiSi2": 0.534, "upper Mo": 1.1}, "percent_of_channels_reflected": {"lower TiSi2": 65.9, "upper Mo": 83.4}, "percent_that_must_reflect_for_want_of_a_channel_at_the_same_wavevector_of_this_cell": {"lower TiSi2": 0.0, "upper Mo": 51.0}, "change_in_the_resistance_on_every_other_k_point_percent": 0.5}}, "range_across_methods_as_percent_of_their_mean": 8.4, "what_it_adds_to_a_via_of_10_by_10_nm_in_r²SCAN_ohm": 39.7}, "adhesion": {"the weakest cut": {"work_of_separation_J_m2": {"r²SCAN": 1.47, "PBEsol": 1.7, "RPBE": 0.92}, "F_atoms_on_each_half": {"lower": 3, "upper": 3}, "outer_layers_of_each_relaxed_half_ending_at_its_face": {"lower": "8 Si + 4 Ti / 3 Si + 2 F + 2 Ti / 1 F", "upper": "6 Si + 3 Mo + 2 Ti / 2 F + 1 Si + 1 Ti / 1 F"}, "work_functions_of_the_parted_faces_in_r²SCAN_eV": {"lower half": 4.89, "upper half": 5.05}}}, "other_low_forms": [{"r²SCAN_energy_over_the_given_form_J_m2": 0.032, "atoms_added_to_the_lower_and_the_upper_lead's_perfect_face": [3, 5], "r²SCAN_specific_resistance_fOhm_m2": 3.82}, {"r²SCAN_energy_over_the_given_form_J_m2": 0.035, "r²SCAN_specific_resistance_fOhm_m2": 3.2}], "with_copper_for_comparison": {"Cu(111) | about 7.5 F atoms per nm² | Cu(111)": {"specific_resistance_fOhm_m2": {"r²SCAN": 1.11, "PBEsol": 1.05, "LAK": 1.14}, "work_of_separation_J_m2": {"r²SCAN": 1.47, "PBEsol": 1.47, "RPBE": 0.62}, "notes": ["On parting, 1 Cu of the leads moved by over 1 Å (up to 2.7), and the work includes whatever that rebuilding gains."]}}, "bonds_and_charges_in_r²SCAN": {"F": {"its_atoms": {"F": {"atoms": 6, "mean_bader_charge_e": -0.82}}, "their_neighbours": {"F-F": {"shortest_A": 2.28}, "F-Si": {"shortest_A": 1.63, "within_2.02_A": {"for_each_atom": 0.3, "mean_A": 1.68}}, "F-Ti": {"shortest_A": 1.96, "within_2.42_A": {"for_each_atom": 1.8, "mean_A": 2.12}}, "F-Mo": {"shortest_A": 2.17, "within_2.42_A": {"for_each_atom": 0.2, "mean_A": 2.17}}}, "the_leads'_atoms_within_its_range_of_heights": {"Si": {"atoms": 4, "mean_bader_charge_e": -0.39}, "Ti": {"atoms": 3, "mean_bader_charge_e": 1.44}}, "the_leads'_atoms_that_it_touches_beyond_that_range": {"Si": {"atoms": 1, "mean_bader_charge_e": 0.34}, "Ti": {"atoms": 4, "mean_bader_charge_e": 1.43}, "Mo": {"atoms": 1, "mean_bader_charge_e": 0.45}}}, "the leads' deeper relaxed planes": {"lower TiSi2": {"Si": {"atoms": 16, "mean_bader_charge_e": -0.61}, "Ti": {"atoms": 6, "mean_bader_charge_e": 1.24}}, "upper Mo": {"Mo": {"atoms": 22, "mean_bader_charge_e": 0.02}}}, "net_bader_charge_e_per_nm2": {"F": -6.3}}, "notes": ["From the bottom up, the repeat's layers of atoms around the F are 8 Si + 4 Ti / 8 Si + 4 Ti / 6 F + 4 Si + 3 Ti (over 1.3 Å) / 6 Si + 3 Mo + 2 Ti (over 0.8 Å) / 11 Mo, with 2.1, 2.4, 2.1 and 2.2 Å between their mean heights. The plane there that the fewest bonds between the leads' atoms cross has 57% as many as in the lower crystal, counting a bond as fading from 2.8 to 3.12 Å.", "On parting, 2 Si of the leads moved by over 1 Å (up to 1.3), and the work includes whatever that rebuilding gains."], "structure": {"about": "The relaxed slab. Its first 24 atoms and its next 22 are perfect crystal, which the lower and the upper lead continue.", "cell_A": [[8.2254, 0.0, 0.0], [0.3277, 9.4739, 0.0], [0.0, 0.0, 36.0]], "atoms_A": [["Si", 5.824, 9.444, 8.63], ["Si", 1.466, 2.339, 8.63], ["Si", 5.661, 4.707, 8.63], ["Si", 1.63, 7.076, 8.63], ["Si", 2.729, 0.03, 8.63], ["Si", 6.923, 2.398, 8.63], ["Si", 2.893, 4.767, 8.63], ["Si", 7.087, 7.135, 8.63], ["Ti", 4.195, 2.368, 8.623], ["Ti", 0.164, 4.737, 8.623], ["Ti", 4.359, 7.105, 8.623], ["Ti", 0.0, 0.0, 8.623], ["Si", 5.072, 8.319, 6.5], ["Si", 0.713, 1.214, 6.5], ["Si", 4.908, 3.582, 6.5], ["Si", 0.877, 5.951, 6.5], ["Si", 3.481, 1.155, 6.5], ["Si", 7.676, 3.523, 6.5], ["Si", 3.645, 5.892, 6.5], ["Si", 7.84, 8.26, 6.5], ["Ti", 6.21, 1.184, 6.507], ["Ti", 2.179, 3.553, 6.507], ["Ti", 6.374, 5.921, 6.507], ["Ti", 2.343, 8.29, 6.507], ["Mo", 1.05, 8.568, 26.21], ["Mo", 0.213, 5.984, 26.21], ["Mo", 7.601, 3.4, 26.21], ["Mo", 6.764, 0.816, 26.21], ["Mo", 6.255, 7.707, 26.21], ["Mo", 5.418, 5.123, 26.21], ["Mo", 4.581, 2.539, 26.21], ["Mo", 4.071, 9.429, 26.21], ["Mo", 3.234, 6.845, 26.21], ["Mo", 2.397, 4.262, 26.21], ["Mo", 1.56, 1.678, 26.21], ["Mo", 2.561, 8.998, 28.426], ["Mo", 1.724, 6.415, 28.426], ["Mo", 0.886, 3.831, 28.426], ["Mo", 0.049, 1.247, 28.426], ["Mo", 7.765, 8.137, 28.426], ["Mo", 6.928, 5.553, 28.426], ["Mo", 6.091, 2.97, 28.426], ["Mo", 5.254, 0.386, 28.426], ["Mo", 4.744, 7.276, 28.426], ["Mo", 3.907, 4.692, 28.426], ["Mo", 3.07, 2.108, 28.426], ["Si", 6.385, 8.097, 17.672], ["Si", 2.561, 7.498, 17.568], ["Si", 0.687, 1.326, 15.115], ["Si", 5.522, 4.921, 17.616], ["Si", 6.299, 1.088, 17.643], ["Si", 1.744, 1.848, 17.48], ["Si", 5.092, 8.458, 15.003], ["Si", 3.481, 1.21, 15.115], ["Ti", 2.391, 8.297, 15.066], ["Ti", 7.681, 3.061, 16.94], ["Ti", 0.39, 6.056, 17.237], ["Ti", 2.129, 3.692, 15.169], ["Si", 3.777, 8.223, 12.952], ["Si", 7.612, 1.143, 12.954], ["Si", 3.483, 3.492, 12.805], ["Si", 7.581, 5.817, 12.789], ["Si", 0.942, 8.301, 12.935], ["Si", 4.781, 1.271, 12.987], ["Si", 0.787, 3.669, 12.901], ["Si", 5.055, 6.045, 12.829], ["Ti", 2.089, 1.215, 12.957], ["Ti", 6.249, 3.537, 13.008], ["Ti", 2.329, 5.93, 12.943], ["Ti", 6.454, 8.348, 12.88], ["Si", 2.984, 7.144, 10.772], ["Si", 6.841, 0.061, 10.78], ["Si", 2.792, 2.391, 10.766], ["Si", 6.989, 4.724, 10.742], ["Si", 1.722, 9.442, 10.799], ["Si", 5.575, 2.354, 10.803], ["Si", 1.527, 4.718, 10.792], ["Si", 5.744, 7.071, 10.759], ["Ti", 4.122, 0.01, 10.828], ["Ti", 8.297, 2.384, 10.808], ["Ti", 4.271, 4.756, 10.749], ["Ti", 0.252, 7.1, 10.786], ["Mo", 4.697, 7.258, 19.501], ["Mo", 3.979, 4.679, 19.619], ["Mo", 3.077, 2.112, 19.582], ["Mo", 2.5, 9.073, 19.554], ["Mo", 1.735, 6.396, 19.627], ["Mo", 0.864, 3.803, 19.554], ["Mo", 8.242, 1.273, 19.531], ["Mo", 7.808, 8.155, 19.651], ["Mo", 6.985, 5.567, 19.46], ["Mo", 6.101, 2.955, 19.505], ["Mo", 5.17, 0.37, 19.668], ["Mo", 6.249, 7.69, 21.756], ["Mo", 5.448, 5.116, 21.771], ["Mo", 4.575, 2.538, 21.782], ["Mo", 4.059, 9.425, 21.798], ["Mo", 3.251, 6.848, 21.756], ["Mo", 2.399, 4.251, 21.794], ["Mo", 1.546, 1.682, 21.783], ["Mo", 1.047, 8.565, 21.786], ["Mo", 0.224, 5.975, 21.783], ["Mo", 7.583, 3.42, 21.759], ["Mo", 6.767, 0.834, 21.784], ["Mo", 7.765, 8.138, 23.988], ["Mo", 6.926, 5.555, 23.989], ["Mo", 6.093, 2.97, 23.987], ["Mo", 5.251, 0.381, 23.99], ["Mo", 4.745, 7.272, 23.98], ["Mo", 3.909, 4.693, 23.981], ["Mo", 3.07, 2.105, 23.993], ["Mo", 2.557, 8.998, 23.988], ["Mo", 1.72, 6.413, 23.992], ["Mo", 0.884, 3.832, 23.991], ["Mo", 0.046, 1.253, 23.98], ["F", 0.295, 4.506, 15.829], ["F", 6.482, 3.299, 15.009], ["F", 2.27, 6.033, 14.921], ["Si", 7.858, 8.25, 15.008], ["Si", 2.419, 4.474, 17.742], ["Ti", 6.21, 1.228, 15.12], ["Mo", 4.24, 2.688, 17.114], ["Mo", 4.233, 9.279, 17.161], ["F", 4.054, 3.972, 15.373], ["Mo", 0.608, 9.236, 17.045], ["F", 7.673, 6.586, 15.458], ["F", 5.372, 5.749, 16.224]]}, "run_times": ["r²SCAN relaxation of a bulk crystal, in our DFT code (6 atoms): 30 s on 16 vCPUs (AMD EPYC).", "r²SCAN relaxation of a bulk crystal, in our DFT code (1 atoms): 5 s on 8 vCPUs (AMD EPYC).", "r²SCAN relaxation of the bulk crystals on their common plane lattice, in our DFT code (6 atoms): 50 s on 16 vCPUs (AMD EPYC).", "search for the stack's forms with the learned potentials PET-MAD-XS and PET-MAD, 13 runs (126 to 129 atoms): 1,226 to 6,969 s each on 16 vCPUs (AMD EPYC, Intel Xeon).", "r²SCAN relaxation of the stack, in our DFT code, 13 runs (126 to 129 atoms): 565 to 2,123 s each on 16 vCPUs (AMD EPYC, Intel Xeon).", "r²SCAN single point of a strained bulk crystal, in our DFT code, 2 runs (1 to 6 atoms): 50 to 260 s each on 16 vCPUs (Intel Xeon).", "r²SCAN single point, in our DFT code, 3 runs (127 to 129 atoms): 2,673 to 6,184 s each on 32 vCPUs (Intel Xeon).", "search for the weakest cut with the learned potentials PET-MAD-XS and PET-MAD, 4 runs (127 atoms): 518 to 1,337 s each on 16 vCPUs (AMD EPYC).", "r²SCAN relaxation of one of the parted halves, in our DFT code, 24 runs (56 to 71 atoms): 85 to 1,800 s each on 16 vCPUs (AMD EPYC, Intel Xeon).", "r²SCAN single point, in our DFT code (56 atoms): 1,096 s on 16 vCPUs (AMD EPYC).", "PBEsol relaxation of a bulk crystal, in our DFT code (6 atoms): 27 s on 16 vCPUs (AMD EPYC).", "PBEsol relaxation of a bulk crystal, in our DFT code (1 atoms): 7 s on 8 vCPUs (AMD EPYC).", "PBEsol single point, in our DFT code (56 atoms): 226 s on 16 vCPUs (AMD EPYC).", "RPBE relaxation of a bulk crystal, in our DFT code (6 atoms): 35 s on 16 vCPUs (AMD EPYC).", "RPBE relaxation of a bulk crystal, in our DFT code (1 atoms): 7 s on 8 vCPUs (AMD EPYC).", "RPBE single point, in our DFT code (56 atoms): 243 s on 16 vCPUs (AMD EPYC).", "r²SCAN single point, in our DFT code, in which at least one calculation stopped for want of memory: 692 s on 16 vCPUs (Intel Xeon).", "r²SCAN single point, in our DFT code (71 atoms): 66 s on one H100.", "PBEsol single point, in our DFT code, in which at least one calculation stopped for want of memory: 187 s on 16 vCPUs (AMD EPYC).", "PBEsol single point, in our DFT code, 2 runs (71 to 127 atoms): 27 to 40 s each on one H100.", "RPBE single point, in our DFT code, in which at least one calculation stopped for want of memory: 249 s on 16 vCPUs (Intel Xeon).", "RPBE single point, in our DFT code, 2 runs (71 to 127 atoms): 30 to 41 s each on one H100.", "r²SCAN transmission in our DFT code, 3 runs (242 to 244 atoms): 138 to 150 s each on one H100.", "PBEsol transmission in our DFT code (242 atoms): 116 s on one H100.", "LAK transmission in our DFT code (242 atoms): 137 s on one H100."]}